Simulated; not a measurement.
{"formula": "Ni2GeO4", "space_group": "Fd-3m", "property": "core-level shift in X-ray photoemission", "of": {"line": "O 1s", "reference": "IrO₂, in space group 136"}, "method": {"name": "r²SCAN without a U or spin–orbit coupling, with a core electron taken out of one atom in a supercell of 112 atoms, and the valence electrons relaxed (ΔSCF). Our own script subtracts the reference crystal's result", "program": "VASP 6.6.1, with our DFT code and pydefect 0.10.1 for a charged supercell's images", "known_error": "Our only tests on magnets were ten lines of Fe, Co, Ni, NiO, Co₃Sn₂S₂, CuBi₂O₄ and VN (to which r²SCAN gives moments), of which divalent Cu's lay 1.5 eV below the measured one, and the others from 0.7 below to 0.4 above, while in ionic oxides without moments most lines were about 1 eV too high."}, "notes": ["The spins were started in the crystal's antiferromagnetic order, but without its U. The reference, IrO₂, is calculated with no moments allowed, so any shift includes what the moments themselves do.", "The hole leaves the supercell charged. The screening part includes a correction of +0.43 eV for its periodic images, with the electrons' permittivity of 4.6 to 4.7 that our DFT code gives in PBEsol+U.", "Counted from the valence band's top, as the known error's measurements of such crystals are too, a shift tells as much of that top as of the atom's charge. Counted from the Fermi level, as most spectra are, the line would lie higher by up to that top's real distance from the conduction band. The top is r²SCAN's, whose error differs between kinds of state, so a small shift between two crystals with unlike tops may be the functional's.", "A positive shift is a higher binding energy than the reference's. The initial-state part is from the level's depth in the ground state, and the screening part is positive where the hole is screened less well than in the reference. Satellites, vibrations and surfaces are left out.", "The level's depth is from the crystal's own cell, and the screening part from two runs of the supercell with the same settings, with the hole and without. There the hole's atom is a species of its own, and the others may have softer PAW files.", "The reference was calculated at its measured structure.", "The remaining notes are on the crystal's structure and ground state.", "In our tests on oxides of divalent Mn or Ni, the gap in r²SCAN with a U was mostly too narrow, by up to 1.8 eV.", "r²SCAN+U can choose the wrong magnetic order, or give one to a crystal that really has none."], "caution": "The crystal's structure or ground state is in some doubt; see the notes after the results.", "values": {"binding_energy_from_the_valence_band_top_eV": 529.74, "binding_energy_shift_eV": -0.26, "initial_state_part_eV": -1.79, "screening_part_eV": 1.53, "counted_from": "the valence band's top", "reference_counted_from": "the Fermi level"}, "structure": {"origin_choice": 2, "cell": {"a": 8.239}, "sites": [["Ni", "16c", 0, 0, 0], ["Ge", "8b", 0.375, 0.375, 0.375], ["O", "32e", 0.2503, 0.2503, 0.2503]], "relaxed_in": "r²SCAN+U (U = 2.4 eV on Ni)", "starting_structure": "a calculated one from the Materials Project"}, "ground_state": {"method": "r²SCAN+U", "program": "our DFT code", "energy_above_hull_meV_per_atom": 0, "magnetic_order": "antiferromagnetic"}, "notes_on_the_results": {"notes": ["The remaining notes are on the crystal's structure and ground state.", "Learned potentials relaxed some other structures of this formula and put them higher, and DFT didn't calculate them, so one may still be lower."]}, "run_times": {"this_property": ["Our DFT code, PBEsol+U DFPT permittivity and Born charges with their ground state (28 atoms, 64 k-points, 240-point k-mesh for the field's response in a reduced basis, spin-polarised): 8.9 min on 32 vCPUs (AMD EPYC).", "pydefect, image-charge correction: 2 s on 4 vCPUs (AMD EPYC).", "Its runs, timed or not, include those on its reference."]}}